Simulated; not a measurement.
{"material": "Os on AlGaSb₂(110)", "family": "semiconductors under one contact", "design": {"semiconductor": "AlGaSb2", "face": "(110)", "contact": "Os"}, "name": "Os on AlGaSb₂(110)", "semiconductor": "AlGaSb2", "semiconductor_face": "(110)", "contact": "Os", "contact_structure": "hcp", "contact_space_group": "P6_3/mmc", "spin": "none, so any magnetic order is left out", "terminating_element": null, "segregated_element": null, "method": "Periodic cells of alternating semiconductor and contact, each with two interfaces and its own orientation of the contact, which takes the strain. The learned potential PET-MAD chose each cell's endings and arrangement. Our DFT code then relaxed all but the semiconductor's middle in r²SCAN (PAW, 480 eV). A barrier joins r²SCAN's Fermi level to the bulk's HSE06 band edges through the electrostatic potential in that middle, with spin–orbit coupling in the valence edge. It and the interface energy are means of the cell's two interfaces. The interface energy is against the bulk semiconductor and the strained contact, whose strain energy is the learned potential's, at the chemical potentials given, which are in the middle of any range that is left free, and against the pure element for any added atoms. That with no reservoir has each cell at the potentials that favour it least, of those that the two crystals allow with the difference between the two mixed elements held as given. A relaxation has settled once its forces are under 0.12 eV/Å and the next step promises under 0.03 eV, or once they are under 0.35 eV/Å and two steps have gained under 0.03 eV.", "check_against_measurements": {"summary": "The calculated electron barriers were compared with 84 published values, for cleanly laid metals and a few silicides on 16 semiconductors, and their difference between two semiconductors under one contact was 0.42 eV off (root mean square), or 0.38 eV without two partly finished cases. Diamond, SiC, GaN and ZnO were then set aside, as their barriers had been 0.6 to 1.2 eV off in separate checks of changing the contact, and on the other eleven it was 0.30 eV off, against 0.58 eV for predicting none, with barriers that were 0.16 eV too low on average, and nearly 0.4 eV on ZnS, ZnTe and CdTe. The difference between two contacts on one III–V crystal was worse than predicting none, and so was that between two nitrides or other such compounds on Si or Ge. On Ge, counting a later comparison, six of the seven contacts that were calculated under 0.35 eV measure 0.49 to 0.60. The ordered alloys, InAs, GaSb, AlSb, AlP, BP, BAs, BeTe, CdSe, the polar faces of CdS, compound contacts on any of these but Si and Ge, hole barriers, interface energies and the effect of changing the face are unchecked.", "properties": {"electron barrier": {"bar": "missed, with an error in a change of 0.42 eV, against a bar of 0.40 and 1.50 for predicting no change, once two partly finished cases are counted", "least_change_taken_as_resolved": "0.45 eV"}}, "failed": {"a barrier's change between two contacts on one III–V crystal": "an error in a change of 0.22 eV, against a bar of 0.40 and 0.17 for predicting no change", "a barrier's change between two nitrides or other such compounds on Si or Ge": "an error in a change of 0.36 eV, against a bar of 0.40 and 0.26 for predicting no change"}}, "notes": ["every interface is clean and at 0 K; the search lets the outer 3 to 4 Å of each crystal mix, which for a reactive metal can take up most or all of the contact, as that may be only 11 Å thick", "the search is short and can miss the lowest arrangement, and the barriers have no image lowering or band bending", "the k-mesh is shifted to leave out the zone's centre, so states at a band's very edge aren't sampled; a negative barrier means that the Fermi level lies in the band, and its size is rough", "VASP supplied the band edges' small steps from the k-mesh to the true extrema, and the spin–orbit shift", "the two mixed elements' chemical potentials differ as the energies of formation of AlSb and GaSb do, or as nearly as the contact allows", "AlGaSb₂ is an ordered crystal, which stands for the alloy with equal parts", "a parent compound's calculated gap is 0.2 to 0.4 eV too narrow, so this crystal's is probably narrower than the real alloy's"], "electron_barrier_eV": 0.16, "hole_barrier_eV": 0.69, "hse06_band_gap_eV": 0.85, "interface_energy_J_per_m2": 1.44, "interface_energy_with_no_reservoir_J_per_m2": 1.52, "values_are": "means over the cells", "cells_without_a_result": 0, "barrier_standard_error_eV": 0.1, "barrier_standard_error_is": "from the 0.14 eV by which such a contact's cells usually scatter", "chemical_potentials_against_the_elements_eV": {"Al": -0.3, "Ga": -0.23, "Sb": -0.23, "Os": 0.0}, "cells": [{"contact_face": "(0001)", "contact_strains_percent": [4.5, -1.1], "area_angstrom2": 107.2, "formula": "Al30Ga26Os127Sb52", "electron_barrier_eV": 0.17, "hole_barrier_eV": 0.68, "interface_energy_J_per_m2": 1.37, "k_mesh": [4, 2, 1], "largest_force_eV_per_angstrom": 0.119, "relaxation_settled": true, "thickest_mixed_layer_angstrom": 0.1, "contact_atoms": 127, "contact_atoms_over_3.6_angstrom_from_the_semiconductors": 93, "structure_from_the_learned_potential": {"lattice_angstrom": [[4.358, 6.152, 0.0], [-13.075, 6.152, 0.0], [2.478, 1.338, 45.743]], "species": ["Os", "Os", "Os", "Os", "Os", "Os", "Os", "Os", "Os", "Os", "Os", "Os", "Os", "Os", "Os", "Os", "Os", "Os", "Os", "Os", "Os", "Os", "Os", "Os", "Os", "Al", "Os", "Os", "Os", "Os", "Os", "Os", "Al", "Al", "Al", "Al", "Al", "Sb", "Sb", "Sb", "Sb", "Ga", "Sb", "Sb", "Ga", "Ga", "Sb", "Sb", "Ga", "Sb", "Al", "Al", "Sb", "Al", "Sb", "Sb", "Al", "Sb", "Ga", "Sb", "Sb", "Ga", "Sb", "Ga", "Ga", "Sb", "Al", "Sb", "Al", "Sb", "Al", "Sb", "Al", "Ga", "Sb", "Ga", "Sb", "Ga", "Sb", "Ga", "Sb", "Sb", "Al", "Sb", "Al", "Sb", "Al", "Sb", "Al", "Ga", "Sb", "Ga", "Sb", "Ga", "Sb", "Ga", "Sb", "Sb", "Al", "Sb", "Al", "Sb", "Al", "Sb", "Al", "Ga", "Sb", "Ga", "Sb", "Ga", "Sb", "Ga", "Sb", "Sb", "Al", "Sb", "Al", "Al", "Al", "Sb", "Sb", "Ga", "Ga", "Sb", "Sb", "Sb", "Ga", "Ga", "Sb", "Sb", "Sb", "Sb", "Sb", "Al", "Al", "Ga", "Al", "Ga", "Al", "Os", "Os", "Os", "Os", "Os", "Os", "Os", "Os", "Os", "Os", "Os", "Os", "Os", "Os", "Os", "Os", "Os", "Os", "Os", "Os", "Os", "Os", "Os", "Os", "Os", "Os", "Os", "Os", "Os", "Os", "Os", "Os", "Os", "Os", "Os", "Os", "Os", "Os", "Os", "Os", "Os", "Os", "Os", "Os", "Os", "Os", "Os", "Os", "Os", "Os", "Os", "Os", "Os", "Os", "Os", "Os", "Os", "Os", "Os", "Os", "Os", "Os", "Os", "Os", "Os", "Os", "Os", "Os", "Os", "Os", "Os", "Os", "Os", "Os", "Os", "Os", "Os", "Os", "Os", "Os", "Os", "Os", "Os", "Os", "Os", "Os", "Os", "Os", "Os", "Os", "Os", "Os", "Os", "Os", "Os", "Os"], "cartesian_positions_angstrom": [[0.721, 3.504, -18.607], [-5.828, 6.559, -18.58], [-0.381, 8.107, -18.568], [-5.006, 9.277, -18.579], [1.537, 6.198, -18.569], [-6.923, 11.194, -18.572], [-2.001, 2.748, -18.543], [-10.445, 7.706, -18.566], [-3.105, 7.357, -18.558], [-1.215, 5.421, -18.543], [-0.132, 0.793, -18.544], [-7.737, 8.474, -18.549], [-9.625, 10.437, -18.539], [-8.539, 5.802, -18.543], [-3.9, 4.636, -18.521], [-6.647, 3.872, -18.529], [2.233, 3.148, -16.497], [-9.708, 4.668, -16.492], [-6.098, 8.109, -16.491], [0.371, 5.017, -16.482], [-0.357, 2.385, -16.472], [-4.288, 6.252, -16.466], [-8.042, 10.066, -16.467], [-6.989, 5.433, -16.452], [-3.486, 8.898, -16.436], [-3.212, 1.559, -16.445], [-5.097, 3.505, -16.418], [-11.639, 6.58, -16.431], [-1.594, 6.969, -16.412], [-8.882, 7.327, -16.397], [3.084, 5.795, -16.364], [-2.348, 4.283, -16.272], [-7.598, 8.418, -14.509], [-10.501, 7.782, -14.506], [-1.922, 8.515, -14.413], [-1.016, 5.593, -14.418], [-1.636, 2.744, -14.388], [-8.292, 4.538, -14.256], [-8.254, 11.511, -14.264], [-4.162, 4.751, -14.248], [1.757, 4.546, -14.225], [-0.116, 6.062, -12.092], [-6.621, 7.702, -12.088], [-2.249, 1.564, -12.058], [-4.348, 6.285, -11.966], [-8.631, 5.969, -11.865], [-10.732, 7.612, -11.871], [-2.155, 7.795, -11.867], [0.025, 0.178, -11.768], [0.013, 4.61, -9.871], [-2.194, 3.11, -9.866], [-6.571, 9.184, -9.841], [-4.356, 4.675, -9.823], [2.214, 3.126, -9.796], [-8.695, 10.782, -9.761], [-8.734, 4.526, -9.691], [-6.51, 3.13, -9.698], [-2.186, 1.57, -7.67], [0.028, 6.133, -7.647], [-6.549, 7.683, -7.641], [-10.9, 7.712, -7.64], [-4.351, 6.169, -7.611], [-2.146, 7.666, -7.605], [-8.736, 6.17, -7.593], [-0.008, 0.035, -7.593], [-8.716, 4.62, -5.448], [-6.537, 9.228, -5.448], [-4.358, 4.62, -5.448], [-6.537, 3.076, -5.448], [-8.716, 10.772, -5.448], [2.179, 3.076, -5.448], [0.0, 4.62, -5.448], [-2.179, 3.076, -5.448], [-8.716, 6.152, -3.269], [-6.537, 7.684, -3.269], [-4.358, 6.152, -3.269], [-2.179, 7.684, -3.269], [4.358, 6.152, -3.269], [-10.896, 7.684, -3.269], [0.0, 6.152, -3.269], [-2.179, 1.532, -3.269], [-8.716, 4.62, -1.09], [-6.537, 9.228, -1.09], [-4.358, 4.62, -1.09], [-6.537, 3.076, -1.09], [-8.716, 10.772, -1.09], [2.179, 3.076, -1.09], [0.0, 4.62, -1.09], [-2.179, 3.076, -1.09], [-8.716, 6.152, 1.09], [-6.537, 7.684, 1.09], [-4.358, 6.152, 1.09], [-2.179, 7.684, 1.09], [4.358, 6.152, 1.09], [-10.896, 7.684, 1.09], [0.0, 6.152, 1.09], [-2.179, 1.532, 1.09], [-8.716, 4.62, 3.269], [-6.537, 9.228, 3.269], [-4.358, 4.62, 3.269], [-6.537, 3.076, 3.269], [-8.716, 10.772, 3.269], [2.179, 3.076, 3.269], [0.0, 4.62, 3.269], [-2.179, 3.076, 3.269], [-8.716, 6.152, 5.448], [-6.537, 7.684, 5.448], [-4.358, 6.152, 5.448], [-2.179, 7.684, 5.448], [4.358, 6.152, 5.448], [-10.896, 7.684, 5.448], [0.0, 6.152, 5.448], [-2.179, 1.532, 5.448], [-8.711, 10.672, 7.532], [-6.488, 9.281, 7.545], [-0.032, 4.52, 7.572], [-6.518, 3.172, 7.574], [-10.918, 9.196, 7.626], [-2.223, 3.035, 7.65], [-8.71, 4.69, 7.671], [-4.338, 4.664, 7.715], [-8.66, 12.153, 9.677], [-0.059, 6.073, 9.679], [-2.12, 7.718, 9.685], [-2.149, 1.297, 9.727], [-6.536, 7.836, 9.739], [-4.357, 6.291, 9.851], [-8.677, 6.256, 9.871], [-10.989, 7.742, 9.891], [-0.684, 4.741, 12.0], [-4.003, 3.695, 12.07], [-8.387, 4.663, 12.087], [-8.462, 10.911, 12.143], [-6.349, 8.721, 12.275], [0.933, 2.359, 12.308], [-9.355, 7.8, 12.323], [-1.833, 1.664, 12.312], [-4.52, 6.611, 12.325], [-1.863, 7.807, 12.335], [-7.987, 9.072, 14.212], [-2.307, 3.295, 14.27], [-0.33, 1.349, 14.284], [-1.436, 5.979, 14.288], [-6.089, 7.106, 14.296], [-5.247, 9.855, 14.309], [0.534, 4.098, 14.318], [-8.812, 6.3, 14.307], [-4.969, 2.536, 14.322], [-3.375, 7.893, 14.32], [1.272, 6.722, 14.319], [-6.909, 4.423, 14.329], [3.13, 4.854, 14.332], [-11.53, 5.611, 14.338], [-4.195, 5.146, 14.352], [-10.732, 8.284, 14.367], [-0.698, 2.926, 16.386], [-6.448, 8.688, 16.386], [-8.335, 10.612, 16.392], [-3.409, 2.16, 16.407], [-7.248, 5.989, 16.406], [-1.807, 7.529, 16.416], [-2.6, 4.851, 16.412], [-3.7, 9.461, 16.417], [2.833, 6.395, 16.415], [-9.123, 7.928, 16.415], [-9.967, 5.232, 16.422], [0.092, 5.611, 16.424], [-4.534, 6.769, 16.429], [-5.351, 4.064, 16.436], [-11.881, 7.149, 16.438], [2.028, 3.702, 16.448], [-11.525, 5.599, 18.583], [-7.975, 9.069, 18.576], [-8.79, 6.376, 18.579], [-0.355, 1.381, 18.582], [3.202, 4.844, 18.581], [-10.694, 8.294, 18.584], [1.284, 6.76, 18.579], [0.459, 4.065, 18.581], [-4.98, 2.52, 18.58], [-1.445, 5.99, 18.585], [-2.25, 3.3, 18.576], [-6.893, 4.449, 18.587], [-3.349, 7.911, 18.584], [-4.162, 5.221, 18.579], [-5.262, 9.827, 18.576], [-6.078, 7.145, 18.576], [-8.333, 10.614, 20.73], [-9.147, 7.924, 20.728], [-9.966, 5.231, 20.723], [2.836, 6.387, 20.73], [2.021, 3.697, 20.725], [-11.875, 7.154, 20.727], [0.112, 5.618, 20.728], [-0.706, 2.927, 20.731], [-1.795, 7.538, 20.731], [-2.612, 4.845, 20.729], [-3.426, 2.158, 20.729], [-3.705, 9.458, 20.727], [-4.52, 6.769, 20.726], [-5.336, 4.075, 20.726], [-6.428, 8.691, 20.726], [-7.243, 6.001, 20.727], [-11.517, 5.605, 22.875], [-7.978, 9.063, 22.877], [-8.798, 6.372, 22.878], [-0.35, 1.38, 22.879], [3.191, 4.836, 22.883], [-10.705, 8.297, 22.876], [1.282, 6.76, 22.882], [0.467, 4.07, 22.877], [-4.983, 2.527, 22.88], [-1.44, 5.986, 22.883], [-2.254, 3.3, 22.884], [-6.89, 4.449, 22.875], [-3.347, 7.908, 22.881], [-4.162, 5.218, 22.877], [-5.256, 9.832, 22.874], [-6.07, 7.141, 22.875], [-8.316, 10.614, 25.026], [-9.16, 7.923, 25.025], [-9.972, 5.224, 25.025], [2.832, 6.396, 25.024], [2.008, 3.687, 25.026], [-11.872, 7.154, 25.022], [0.111, 5.617, 25.036], [-0.694, 2.936, 25.046], [-1.792, 7.527, 25.032], [-2.609, 4.85, 25.035], [-3.432, 2.155, 25.027], [-3.708, 9.457, 25.022], [-4.521, 6.758, 25.022], [-5.332, 4.083, 25.022], [-6.422, 8.685, 25.02], [-7.242, 6.005, 25.016]]}, "structure_relaxed_in_r2scan": {"lattice_angstrom": [[4.358, 6.152, 0.0], [-13.075, 6.152, 0.0], [2.423, 1.291, 45.694]], "species": ["Os", "Os", "Os", "Os", "Os", "Os", "Os", "Os", "Os", "Os", "Os", "Os", "Os", "Os", "Os", "Os", "Os", "Os", "Os", "Os", "Os", "Os", "Os", "Os", "Os", "Al", "Os", "Os", "Os", "Os", "Os", "Os", "Al", "Al", "Al", "Al", "Al", "Sb", "Sb", "Sb", "Sb", "Ga", "Sb", "Sb", "Ga", "Ga", "Sb", "Sb", "Ga", "Sb", "Al", "Al", "Sb", "Al", "Sb", "Sb", "Al", "Sb", "Ga", "Sb", "Sb", "Ga", "Sb", "Ga", "Ga", "Sb", "Al", "Sb", "Al", "Sb", "Al", "Sb", "Al", "Ga", "Sb", "Ga", "Sb", "Ga", "Sb", "Ga", "Sb", "Sb", "Al", "Sb", "Al", "Sb", "Al", "Sb", "Al", "Ga", "Sb", "Ga", "Sb", "Ga", "Sb", "Ga", "Sb", "Sb", "Al", "Sb", "Al", "Sb", "Al", "Sb", "Al", "Ga", "Sb", "Ga", "Sb", "Ga", "Sb", "Ga", "Sb", "Sb", "Al", "Sb", "Al", "Al", "Al", "Sb", "Sb", "Ga", "Ga", "Sb", "Sb", "Sb", "Ga", "Ga", "Sb", "Sb", "Sb", "Sb", "Sb", "Al", "Al", "Ga", "Al", "Ga", "Al", "Os", "Os", "Os", "Os", "Os", "Os", "Os", "Os", "Os", "Os", "Os", "Os", "Os", "Os", "Os", "Os", "Os", "Os", "Os", "Os", "Os", "Os", "Os", "Os", "Os", "Os", "Os", "Os", "Os", "Os", "Os", "Os", "Os", "Os", "Os", "Os", "Os", "Os", "Os", "Os", "Os", "Os", "Os", "Os", "Os", "Os", "Os", "Os", "Os", "Os", "Os", "Os", "Os", "Os", "Os", "Os", "Os", "Os", "Os", "Os", "Os", "Os", "Os", "Os", "Os", "Os", "Os", "Os", "Os", "Os", "Os", "Os", "Os", "Os", "Os", "Os", "Os", "Os", "Os", "Os", "Os", "Os", "Os", "Os", "Os", "Os", "Os", "Os", "Os", "Os", "Os", "Os", "Os", "Os", "Os", "Os"], "cartesian_positions_angstrom": [[0.723, 3.505, -18.604], [-5.806, 6.582, -18.582], [-0.362, 8.111, -18.568], [-4.992, 9.296, -18.576], [1.564, 6.224, -18.58], [-6.881, 11.211, -18.568], [-1.968, 2.766, -18.556], [-10.415, 7.743, -18.569], [-3.085, 7.36, -18.563], [-1.175, 5.452, -18.534], [-0.104, 0.841, -18.534], [-7.687, 8.509, -18.56], [-9.604, 10.444, -18.548], [-8.521, 5.814, -18.549], [-3.877, 4.657, -18.512], [-6.591, 3.91, -18.528], [2.252, 3.158, -16.518], [-9.674, 4.673, -16.494], [-6.123, 8.13, -16.504], [0.404, 5.044, -16.494], [-0.355, 2.4, -16.448], [-4.26, 6.249, -16.476], [-8.002, 10.073, -16.487], [-6.989, 5.471, -16.468], [-3.441, 8.934, -16.47], [-3.186, 1.582, -16.454], [-5.069, 3.524, -16.414], [-11.623, 6.591, -16.439], [-1.608, 6.969, -16.416], [-8.83, 7.378, -16.44], [3.12, 5.811, -16.414], [-2.318, 4.332, -16.305], [-7.504, 8.358, -14.493], [-10.432, 7.8, -14.516], [-1.921, 8.488, -14.424], [-0.972, 5.604, -14.42], [-1.578, 2.749, -14.36], [-8.241, 4.543, -14.262], [-8.233, 11.528, -14.29], [-4.159, 4.821, -14.261], [1.822, 4.554, -14.272], [-0.228, 6.028, -12.051], [-6.657, 7.66, -12.038], [-2.318, 1.519, -12.068], [-4.372, 6.28, -11.942], [-8.671, 5.933, -11.848], [-10.778, 7.582, -11.888], [-2.202, 7.813, -11.856], [-0.028, 0.171, -11.786], [-0.021, 4.589, -9.836], [-2.215, 3.066, -9.867], [-6.602, 9.17, -9.816], [-4.368, 4.663, -9.81], [2.188, 3.101, -9.813], [-8.728, 10.774, -9.771], [-8.771, 4.518, -9.658], [-6.543, 3.135, -9.687], [-2.202, 1.543, -7.656], [0.009, 6.115, -7.646], [-6.562, 7.662, -7.622], [-10.918, 7.709, -7.634], [-4.358, 6.161, -7.619], [-2.155, 7.659, -7.598], [-8.763, 6.17, -7.592], [-0.018, 0.019, -7.61], [-8.716, 4.62, -5.448], [-6.537, 9.228, -5.448], [-4.358, 4.62, -5.448], [-6.537, 3.076, -5.448], [-8.716, 10.772, -5.448], [2.179, 3.076, -5.448], [0.0, 4.62, -5.448], [-2.179, 3.076, -5.448], [-8.716, 6.152, -3.269], [-6.537, 7.684, -3.269], [-4.358, 6.152, -3.269], [-2.179, 7.684, -3.269], [4.358, 6.152, -3.269], [-10.896, 7.684, -3.269], [0.0, 6.152, -3.269], [-2.179, 1.532, -3.269], [-8.716, 4.62, -1.09], [-6.537, 9.228, -1.09], [-4.358, 4.62, -1.09], [-6.537, 3.076, -1.09], [-8.716, 10.772, -1.09], [2.179, 3.076, -1.09], [0.0, 4.62, -1.09], [-2.179, 3.076, -1.09], [-8.716, 6.152, 1.09], [-6.537, 7.684, 1.09], [-4.358, 6.152, 1.09], [-2.179, 7.684, 1.09], [4.358, 6.152, 1.09], [-10.896, 7.684, 1.09], [0.0, 6.152, 1.09], [-2.179, 1.532, 1.09], [-8.716, 4.62, 3.269], [-6.537, 9.228, 3.269], [-4.358, 4.62, 3.269], [-6.537, 3.076, 3.269], [-8.716, 10.772, 3.269], [2.179, 3.076, 3.269], [0.0, 4.62, 3.269], [-2.179, 3.076, 3.269], [-8.716, 6.152, 5.448], [-6.537, 7.684, 5.448], [-4.358, 6.152, 5.448], [-2.179, 7.684, 5.448], [4.358, 6.152, 5.448], [-10.896, 7.684, 5.448], [0.0, 6.152, 5.448], [-2.179, 1.532, 5.448], [-8.7, 10.686, 7.514], [-6.501, 9.267, 7.557], [0.019, 4.551, 7.564], [-6.477, 3.173, 7.581], [-10.886, 9.191, 7.638], [-2.191, 3.093, 7.624], [-8.699, 4.659, 7.63], [-4.323, 4.709, 7.71], [-8.616, 12.133, 9.677], [0.055, 6.228, 9.568], [-2.096, 7.745, 9.696], [-2.028, 1.41, 9.708], [-6.565, 7.842, 9.752], [-4.354, 6.325, 9.871], [-8.695, 6.213, 9.831], [-10.986, 7.766, 9.935], [0.074, 5.464, 12.186], [-3.925, 3.685, 12.162], [-8.396, 4.71, 12.132], [-8.49, 10.913, 12.156], [-6.372, 8.643, 12.318], [0.921, 2.417, 12.355], [-9.403, 7.829, 12.389], [-1.88, 1.632, 12.356], [-4.534, 6.557, 12.328], [-1.961, 7.926, 12.359], [-8.007, 9.053, 14.267], [-2.333, 3.241, 14.371], [-0.355, 1.362, 14.331], [-1.46, 5.981, 14.322], [-6.08, 7.089, 14.336], [-5.259, 9.839, 14.331], [0.452, 4.017, 14.376], [-8.821, 6.293, 14.349], [-4.999, 2.522, 14.372], [-3.412, 7.842, 14.356], [1.249, 6.7, 14.317], [-6.929, 4.404, 14.368], [3.156, 4.806, 14.384], [-11.582, 5.556, 14.372], [-4.194, 5.147, 14.413], [-10.757, 8.26, 14.41], [-0.728, 2.886, 16.451], [-6.452, 8.66, 16.415], [-8.358, 10.587, 16.43], [-3.452, 2.111, 16.443], [-7.26, 5.973, 16.43], [-1.834, 7.499, 16.442], [-2.609, 4.829, 16.446], [-3.723, 9.428, 16.436], [2.815, 6.364, 16.436], [-9.151, 7.897, 16.448], [-10.0, 5.204, 16.436], [0.077, 5.594, 16.446], [-4.551, 6.742, 16.468], [-5.371, 4.046, 16.464], [-11.896, 7.111, 16.463], [2.002, 3.672, 16.461], [-11.542, 5.573, 18.58], [-7.991, 9.049, 18.566], [-8.81, 6.354, 18.567], [-0.372, 1.35, 18.572], [3.177, 4.818, 18.578], [-10.719, 8.272, 18.576], [1.264, 6.73, 18.572], [0.441, 4.045, 18.566], [-5.007, 2.496, 18.577], [-1.458, 5.972, 18.577], [-2.28, 3.271, 18.575], [-6.912, 4.428, 18.58], [-3.368, 7.887, 18.574], [-4.176, 5.203, 18.573], [-5.274, 9.808, 18.569], [-6.098, 7.122, 18.577], [-8.361, 10.59, 20.728], [-9.172, 7.901, 20.726], [-9.988, 5.207, 20.721], [2.816, 6.367, 20.728], [1.996, 3.673, 20.714], [-11.898, 7.13, 20.726], [0.09, 5.595, 20.729], [-0.73, 2.902, 20.743], [-1.819, 7.506, 20.729], [-2.629, 4.824, 20.725], [-3.453, 2.13, 20.723], [-3.727, 9.434, 20.724], [-4.545, 6.742, 20.726], [-5.358, 4.053, 20.726], [-6.447, 8.669, 20.727], [-7.268, 5.976, 20.721], [-11.542, 5.578, 22.856], [-7.998, 9.04, 22.856], [-8.817, 6.35, 22.86], [-0.37, 1.356, 22.854], [3.163, 4.808, 22.868], [-10.722, 8.274, 22.865], [1.259, 6.731, 22.872], [0.446, 4.044, 22.861], [-5.011, 2.498, 22.864], [-1.46, 5.963, 22.873], [-2.285, 3.266, 22.865], [-6.908, 4.425, 22.855], [-3.369, 7.881, 22.859], [-4.181, 5.196, 22.856], [-5.271, 9.81, 22.852], [-6.094, 7.113, 22.861], [-8.349, 10.585, 25.011], [-9.187, 7.901, 25.023], [-9.997, 5.194, 25.006], [2.805, 6.365, 25.002], [1.978, 3.649, 24.998], [-11.89, 7.131, 25.0], [0.086, 5.598, 25.022], [-0.73, 2.901, 25.025], [-1.827, 7.491, 25.02], [-2.634, 4.828, 25.008], [-3.465, 2.116, 25.002], [-3.723, 9.434, 25.001], [-4.554, 6.726, 25.005], [-5.354, 4.062, 25.017], [-6.445, 8.662, 25.008], [-7.274, 5.971, 24.996]]}}, {"contact_face": "(10-11)", "contact_strains_percent": [5.0, -5.3], "area_angstrom2": 53.6, "formula": "Al17Ga12Os54Sb26", "electron_barrier_eV": 0.15, "hole_barrier_eV": 0.7, "interface_energy_J_per_m2": 1.5, "k_mesh": [4, 4, 1], "largest_force_eV_per_angstrom": 0.049, "relaxation_settled": true, "thickest_mixed_layer_angstrom": 0.1, "contact_atoms": 54, "contact_atoms_over_3.6_angstrom_from_the_semiconductors": 34, "structure_from_the_learned_potential": {"lattice_angstrom": [[0.0, 6.152, 0.0], [-8.716, 0.0, 0.0], [2.899, 1.604, 42.936]], "species": ["Os", "Os", "Os", "Os", "Os", "Os", "Os", "Os", "Os", "Os", "Os", "Os", "Os", "Os", "Os", "Al", "Al", "Sb", "Al", "Sb", "Sb", "Ga", "Sb", "Ga", "Al", "Sb", "Al", "Sb", "Sb", "Sb", "Ga", "Ga", "Sb", "Al", "Sb", "Al", "Ga", "Sb", "Ga", "Sb", "Sb", "Al", "Sb", "Al", "Ga", "Sb", "Ga", "Sb", "Sb", "Al", "Sb", "Al", "Ga", "Sb", "Ga", "Sb", "Sb", "Al", "Al", "Sb", "Ga", "Sb", "Ga", "Sb", "Sb", "Sb", "Al", "Al", "Al", "Os", "Os", "Os", "Al", "Os", "Os", "Os", "Os", "Os", "Os", "Os", "Os", "Os", "Os", "Os", "Os", "Os", "Os", "Os", "Os", "Os", "Os", "Os", "Os", "Os", "Os", "Os", "Os", "Os", "Os", "Os", "Os", "Os", "Os", "Os", "Os", "Os", "Os", "Os", "Os"], "cartesian_positions_angstrom": [[-8.058, 0.76, -18.602], [-5.86, 5.415, -18.599], [-1.492, 2.325, -18.581], [-3.671, 3.881, -18.562], [-5.392, 1.839, -18.304], [-1.066, 4.881, -18.272], [-7.592, 3.345, -18.272], [-3.23, 0.269, -18.224], [-7.646, 5.31, -16.589], [-1.136, 0.672, -16.518], [-3.313, 2.219, -16.517], [-5.469, 3.776, -16.487], [-0.661, 3.22, -16.232], [-5.126, 0.218, -16.234], [-2.891, 4.806, -16.196], [-7.282, 1.75, -16.15], [-5.084, 2.076, -14.549], [-0.552, 5.178, -14.45], [-1.988, 2.147, -14.436], [-4.521, 4.832, -14.114], [-6.532, 1.658, -12.184], [0.001, 0.071, -11.964], [-2.237, 1.531, -11.885], [-4.474, 0.044, -11.744], [-6.527, 3.037, -9.878], [-8.665, 4.624, -9.837], [-2.154, 3.143, -9.772], [-4.377, 4.581, -9.692], [-6.552, 1.558, -7.657], [-2.164, 1.543, -7.64], [-8.705, 6.149, -7.624], [-4.372, 0.042, -7.575], [-4.358, 4.62, -5.448], [-6.537, 3.076, -5.448], [0.0, 4.62, -5.448], [-2.179, 3.076, -5.448], [-4.358, 0.0, -3.269], [-6.537, 1.532, -3.269], [0.0, 0.0, -3.269], [-2.179, 1.532, -3.269], [-4.358, 4.62, -1.09], [-6.537, 3.076, -1.09], [0.0, 4.62, -1.09], [-2.179, 3.076, -1.09], [-4.358, 0.0, 1.09], [-6.537, 1.532, 1.09], [0.0, 0.0, 1.09], [-2.179, 1.532, 1.09], [-4.358, 4.62, 3.269], [-6.537, 3.076, 3.269], [0.0, 4.62, 3.269], [-2.179, 3.076, 3.269], [-4.358, 0.0, 5.448], [-6.537, 1.532, 5.448], [0.0, 0.0, 5.448], [-2.179, 1.532, 5.448], [-8.689, 4.53, 7.532], [-2.178, 3.076, 7.62], [-6.509, 3.04, 7.641], [-4.363, 4.624, 7.676], [-0.063, 6.035, 9.645], [-2.175, 1.532, 9.805], [-4.364, 6.116, 9.881], [-6.662, 1.535, 9.862], [-3.534, 4.284, 11.911], [-0.109, 4.481, 11.984], [-0.649, 1.543, 12.009], [-4.737, 0.834, 12.3], [-6.706, 2.632, 12.354], [-4.654, 2.888, 13.825], [-0.352, -0.0, 13.944], [-6.851, 4.566, 13.946], [-2.538, 1.405, 13.998], [-2.069, 4.023, 14.208], [-8.579, 2.522, 14.247], [-4.31, 5.508, 14.246], [-6.477, 0.912, 14.263], [-8.669, 4.454, 15.972], [-6.486, 2.912, 15.964], [-2.131, 5.963, 15.98], [-4.363, 1.335, 16.023], [-3.861, 3.899, 16.278], [-8.234, 0.869, 16.314], [-1.676, 2.416, 16.326], [-6.063, 5.45, 16.347], [-1.803, 4.323, 18.076], [-3.978, 5.836, 18.073], [-6.146, 1.237, 18.081], [-8.334, 2.778, 18.078], [-3.54, 2.258, 18.404], [-5.726, 3.794, 18.405], [-7.902, 5.342, 18.414], [-1.365, 0.725, 18.411], [-3.644, 4.182, 20.161], [-5.822, 5.724, 20.161], [-8.002, 1.112, 20.167], [-1.458, 2.65, 20.163], [-5.379, 2.129, 20.498], [-7.553, 3.67, 20.492], [-1.018, 5.208, 20.497], [-3.194, 0.596, 20.486], [-5.47, 4.06, 22.234], [-7.657, 5.595, 22.246], [-1.105, 0.988, 22.25], [-3.296, 2.521, 22.242], [-7.213, 2.013, 22.577], [-0.691, 3.549, 22.592], [-2.851, 5.092, 22.559], [-5.036, 0.457, 22.58]]}, "structure_relaxed_in_r2scan": {"lattice_angstrom": [[0.0, 6.152, 0.0], [-8.716, 0.0, 0.0], [2.845, 1.541, 42.951]], "species": ["Os", "Os", "Os", "Os", "Os", "Os", "Os", "Os", "Os", "Os", "Os", "Os", "Os", "Os", "Os", "Al", "Al", "Sb", "Al", "Sb", "Sb", "Ga", "Sb", "Ga", "Al", "Sb", "Al", "Sb", "Sb", "Sb", "Ga", "Ga", "Sb", "Al", "Sb", "Al", "Ga", "Sb", "Ga", "Sb", "Sb", "Al", "Sb", "Al", "Ga", "Sb", "Ga", "Sb", "Sb", "Al", "Sb", "Al", "Ga", "Sb", "Ga", "Sb", "Sb", "Al", "Al", "Sb", "Ga", "Sb", "Ga", "Sb", "Sb", "Sb", "Al", "Al", "Al", "Os", "Os", "Os", "Al", "Os", "Os", "Os", "Os", "Os", "Os", "Os", "Os", "Os", "Os", "Os", "Os", "Os", "Os", "Os", "Os", "Os", "Os", "Os", "Os", "Os", "Os", "Os", "Os", "Os", "Os", "Os", "Os", "Os", "Os", "Os", "Os", "Os", "Os", "Os", "Os"], "cartesian_positions_angstrom": [[-8.049, 0.778, -18.6], [-5.88, 5.426, -18.586], [-1.487, 2.358, -18.584], [-3.664, 3.914, -18.55], [-5.343, 1.888, -18.308], [-1.037, 4.929, -18.26], [-7.594, 3.372, -18.271], [-3.212, 0.315, -18.206], [-7.662, 5.317, -16.576], [-1.143, 0.695, -16.504], [-3.314, 2.234, -16.492], [-5.456, 3.804, -16.47], [-0.693, 3.247, -16.259], [-5.139, 0.241, -16.271], [-2.9, 4.831, -16.22], [-7.292, 1.772, -16.189], [-5.089, 2.09, -14.583], [-0.57, 5.169, -14.447], [-1.961, 2.126, -14.44], [-4.555, 4.898, -14.148], [-6.534, 1.641, -12.189], [-0.0, 0.03, -11.977], [-2.222, 1.506, -11.894], [-4.473, 0.051, -11.748], [-6.538, 3.008, -9.874], [-8.67, 4.609, -9.829], [-2.163, 3.124, -9.787], [-4.386, 4.571, -9.714], [-6.551, 1.531, -7.642], [-2.17, 1.529, -7.636], [-8.712, 6.138, -7.634], [-4.369, 0.02, -7.596], [-4.358, 4.62, -5.448], [-6.537, 3.076, -5.448], [0.0, 4.62, -5.448], [-2.179, 3.076, -5.448], [-4.358, 0.0, -3.269], [-6.537, 1.532, -3.269], [0.0, 0.0, -3.269], [-2.179, 1.532, -3.269], [-4.358, 4.62, -1.09], [-6.537, 3.076, -1.09], [0.0, 4.62, -1.09], [-2.179, 3.076, -1.09], [-4.358, 0.0, 1.09], [-6.537, 1.532, 1.09], [0.0, 0.0, 1.09], [-2.179, 1.532, 1.09], [-4.358, 4.62, 3.269], [-6.537, 3.076, 3.269], [0.0, 4.62, 3.269], [-2.179, 3.076, 3.269], [-4.358, 0.0, 5.448], [-6.537, 1.532, 5.448], [0.0, 0.0, 5.448], [-2.179, 1.532, 5.448], [-8.725, 4.562, 7.514], [-2.198, 3.082, 7.638], [-6.533, 3.108, 7.594], [-4.369, 4.673, 7.694], [-0.037, 6.089, 9.605], [-2.157, 1.537, 9.816], [-4.426, 6.208, 9.897], [-6.691, 1.624, 9.788], [-3.472, 4.255, 11.939], [-0.046, 4.508, 11.975], [-0.617, 1.522, 12.044], [-4.749, 0.751, 12.322], [-6.654, 2.63, 12.337], [-4.612, 2.878, 13.879], [-0.305, -0.026, 14.001], [-6.82, 4.556, 13.982], [-2.514, 1.358, 14.007], [-2.042, 4.0, 14.266], [-8.516, 2.508, 14.252], [-4.254, 5.495, 14.264], [-6.418, 0.903, 14.264], [-8.666, 4.421, 15.955], [-6.469, 2.882, 15.976], [-2.104, 5.93, 16.016], [-4.363, 1.304, 16.041], [-3.844, 3.87, 16.277], [-8.191, 0.853, 16.32], [-1.647, 2.394, 16.348], [-6.019, 5.429, 16.352], [-1.775, 4.299, 18.123], [-3.96, 5.793, 18.088], [-6.135, 1.191, 18.104], [-8.313, 2.748, 18.114], [-3.544, 2.23, 18.405], [-5.738, 3.76, 18.418], [-7.926, 5.309, 18.407], [-1.366, 0.695, 18.421], [-3.647, 4.143, 20.178], [-5.822, 5.696, 20.189], [-8.0, 1.082, 20.19], [-1.462, 2.61, 20.188], [-5.394, 2.105, 20.514], [-7.56, 3.646, 20.498], [-1.027, 5.177, 20.506], [-3.201, 0.575, 20.495], [-5.483, 4.028, 22.273], [-7.654, 5.567, 22.285], [-1.126, 0.95, 22.277], [-3.316, 2.478, 22.277], [-7.255, 1.991, 22.576], [-0.725, 3.532, 22.613], [-2.898, 5.057, 22.572], [-5.084, 0.421, 22.579]]}}], "notes_on_the_results": {"notes": ["the search could add or remove atoms at the chemical potentials given, as if from a reservoir, and the interface energy includes what that gained; had the two crystals been their only source, with pure elements left over or the alloy's proportions shifted, the same cells would give 1.52 J/m², or less if those elements reacted in turn"]}, "run_times": ["structure search with the learned potential PET-MAD, 6 runs (109 to 235 atoms): 623 to 1,548 s each on 16 vCPUs (AMD EPYC).", "r²SCAN relaxation in our DFT code (235 atoms): 724 s on 60 vCPUs (Intel Xeon).", "r²SCAN single point in our DFT code (235 atoms): 1,543 s on 60 vCPUs (Intel Xeon).", "r²SCAN relaxation in our DFT code (109 atoms): 212 s on 16 vCPUs (Intel Xeon).", "r²SCAN single point in our DFT code (109 atoms): 213 s on 16 vCPUs (Intel Xeon)."]}